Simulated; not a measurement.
{"material": "amorphous Al₀.₉Y₀.₁O₀.₉₁N₀.₃₉ on GaN", "family": "amorphous insulators on GaN and silicon carbide", "design": {"channel": "GaN", "host": "Al", "guest": "Y", "share": 0.1, "nitrogen": 0.3}, "what": "one cell of amorphous Al₀.₉Y₀.₁O₀.₉₁N₀.₃₉", "formula": "Al50Y6N22O51", "method": "Quenched from the melt with the learned potential PET-MAD, which also gave the vibrations, and relaxed with its cell in r²SCAN (our DFT code). The gap with vibrations is from one snapshot, so its difference from the gap at rest is noisy. A gap is at Γ. It passes over one filled level for every 20 anions, and up to as many empty ones that are spread over fewer than ten atoms. Our DFT code is version 0.2.0, and VASP is version 6.6.1, in our patched build r10. PET-MAD gives forces in two ways, as the gradient of its energy and by a quicker direct prediction, which needn't agree with it. This cell was quenched with the gradient, and the glasses in the method's own check against measurements with the direct forces. The optical permittivity is from r²SCAN in VASP.", "check_against_measurements": {"summary": "Barriers for holes were compared with 18 photoemission values from three groups, mostly of simple oxides on GaN. A change of insulator within one group's values was 0.63 eV off, against 1.03 eV for predicting no change, but among the metal oxides alone it was hardly better than predicting no change. Barriers for electrons failed the same check (1.6 eV off, no better than no change), and oxynitrides, the interface's own dipole and the other properties are unchecked.", "properties": {"barrier for holes": {"bar": "missed, with an error in a change of 0.63 eV, where 0.5 was allowed and predicting no change gives 1.03", "least_change_taken_as_resolved": "0.65 eV"}}, "failed": {"barrier for electrons": "an error in a change of 1.63 eV, against a bar of 0.50 and 1.60 for predicting no change"}}, "known_limit": "Against 12 measured cases on GaN and SiC, ten of this method's conduction edges were within about 0.8 eV, as often high as low. MgO's was about 3 eV too low, and that of an oxide of Al and Ti 1.5 eV too high. So a change in the barrier for electrons between insulators was no better than predicting none.", "caveats": ["By our own rule, a cell is partly crystallised if its cations' strongest Bragg peak is over half a perfect crystal's. Glassy ones have 0.15 to 0.4 of it, and some lie between.", "The hybrid's gaps of these glasses can miss those of real films by about 2 eV either way. Silica's is 9.9 eV against a measured 8.9 (Afanas'ev and Stesmans, 2000), and MgO's barriers on GaN are 2.3 eV for holes and 0.1 for electrons, against a measured 1.2 and 2.8 (Supardan and colleagues, 2019)."], "quench_ps": 13.8, "partly_crystallised": false, "density_g_cm3": 3.407, "optical_permittivity_zz": 3.41, "gap_ev": {"r2scan": 3.853, "hse06": 4.712, "dielectric_dependent_pbe0": 5.823, "dielectric_dependent_pbe0_with_vibrations": 5.646}, "cations": {"Al": {"anions_around": 4.32, "median_bond_angstrom": 1.835}, "Y": {"anions_around": 7.5, "median_bond_angstrom": 2.462}}, "largest_force_left_ev_angstrom": 0.028, "structure_from_learned_potential": {"lattice_angstrom": [[11.368, 0.0, 0.0], [0.0, 11.368, 0.0], [0.0, 0.0, 11.368]], "sites_fractional": [["O", 0.5425, 0.2177, 0.1189], ["O", 0.5311, 0.3534, 0.7399], ["N", 0.0399, 0.1815, 0.0118], ["Al", 0.0568, 0.3387, 0.9809], ["N", 0.4866, 0.6217, 0.399], ["Al", 0.1705, 0.9055, 0.7877], ["N", 0.9182, 0.5984, 0.7846], ["N", 0.858, 0.9577, 0.98], ["Al", 0.4867, 0.6482, 0.2349], ["O", 0.7562, 0.0579, 0.359], ["O", 0.776, 0.8057, 0.1488], ["N", 0.7225, 0.9852, 0.5836], ["O", 0.8134, 0.7567, 0.4422], ["N", 0.062, 0.1689, 0.3394], ["Al", 0.8977, 0.1107, 0.9503], ["O", 0.9896, 0.5983, 0.4021], ["O", 0.4832, 0.394, 0.9776], ["Al", 0.1992, 0.1253, 0.9688], ["O", 0.9203, 0.3727, 0.4258], ["Y", 0.6745, 0.8642, 0.9872], ["Al", 0.5397, 0.469, 0.4435], ["Al", 0.7635, 0.1012, 0.1976], ["O", 0.692, 0.1975, 0.6661], ["Al", 0.0602, 0.107, 0.7164], ["Al", 0.0488, 0.6631, 0.8474], ["Al", 0.0167, 0.5349, 0.1165], ["Al", 0.0517, 0.1205, 0.1744], ["Y", 0.7097, 0.2554, 0.4317], ["Al", 0.9263, 0.0733, 0.3758], ["O", 0.1357, 0.9823, 0.6589], ["N", 0.1469, 0.5964, 0.207], ["Al", 0.1049, 0.6061, 0.6016], ["Al", 0.1368, 0.758, 0.2092], ["Al", 0.9634, 0.4537, 0.7483], ["O", 0.6819, 0.5699, 0.7337], ["Al", 0.4235, 0.2617, 0.4412], ["O", 0.6538, 0.4268, 0.5505], ["Al", 0.4482, 0.8805, 0.8134], ["Al", 0.6877, 0.3565, 0.7128], ["Al", 0.4457, 0.2898, 0.8653], ["O", 0.4153, 0.4028, 0.5163], ["N", 0.3127, 0.3571, 0.772], ["O", 0.3137, 0.5789, 0.9195], ["Al", 0.2474, 0.6082, 0.072], ["N", 0.9754, 0.3959, 0.2034], ["Al", 0.2242, 0.2555, 0.6853], ["Al", 0.5911, 0.0828, 0.616], ["N", 0.4081, 0.5895, 0.6624], ["Al", 0.3063, 0.0649, 0.2508], ["Al", 0.9014, 0.9049, 0.836], ["Al", 0.4768, 0.0998, 0.0342], ["O", 0.1986, 0.9733, 0.9291], ["O", 0.5319, 0.1638, 0.4973], ["N", 0.9161, 0.07, 0.7765], ["Y", 0.2015, 0.8774, 0.5018], ["Al", 0.2251, 0.4499, 0.8729], ["Al", 0.641, 0.2787, 0.0008], ["O", 0.7461, 0.4973, 0.3548], ["Al", 0.8459, 0.3225, 0.1305], ["Al", 0.5522, 0.654, 0.7058], ["N", 0.4975, 0.7283, 0.8408], ["O", 0.6038, 0.878, 0.3711], ["O", 0.3295, 0.2147, 0.3145], ["O", 0.7816, 0.2484, 0.2557], ["O", 0.9331, 0.9339, 0.4434], ["Al", 0.6702, 0.8673, 0.6759], ["N", 0.9174, 0.0393, 0.2074], ["O", 0.1068, 0.8048, 0.3508], ["O", 0.3895, 0.5575, 0.1447], ["Y", 0.3975, 0.3384, 0.1502], ["Al", 0.8946, 0.904, 0.1254], ["Al", 0.3315, 0.6694, 0.7869], ["Y", 0.7675, 0.5976, 0.5457], ["O", 0.1805, 0.1574, 0.8043], ["N", 0.7282, 0.6274, 0.9732], ["O", 0.7923, 0.1936, 0.0371], ["O", 0.0775, 0.234, 0.625], ["Al", 0.2053, 0.1757, 0.4179], ["O", 0.3763, 0.7947, 0.5013], ["O", 0.6568, 0.0036, 0.135], ["Al", 0.3894, 0.8668, 0.0838], ["O", 0.4615, 0.9469, 0.9548], ["Al", 0.9714, 0.7727, 0.4361], ["O", 0.8539, 0.3657, 0.6777], ["O", 0.0397, 0.4657, 0.6106], ["Al", 0.9585, 0.3199, 0.5652], ["O", 0.5324, 0.9642, 0.7105], ["O", 0.3039, 0.8301, 0.7642], ["O", 0.1644, 0.3932, 0.3745], ["Al", 0.7558, 0.6552, 0.1325], ["N", 0.7105, 0.4018, 0.0941], ["Al", 0.4162, 0.4278, 0.6699], ["O", 0.1996, 0.3965, 0.0226], ["N", 0.4243, 0.0002, 0.1743], ["Al", 0.5595, 0.9187, 0.2249], ["N", 0.7648, 0.8229, 0.7971], ["O", 0.0515, 0.7489, 0.5719], ["Al", 0.1276, 0.8525, 0.0012], ["Y", 0.5217, 0.5852, 0.9895], ["O", 0.8847, 0.1727, 0.5232], ["N", 0.2511, 0.7806, 0.083], ["O", 0.196, 0.0766, 0.141], ["O", 0.1731, 0.6203, 0.7492], ["N", 0.5396, 0.3612, 0.3243], ["O", 0.0308, 0.8316, 0.12], ["O", 0.3442, 0.1885, 0.9878], ["O", 0.622, 0.5873, 0.1885], ["Al", 0.1406, 0.5444, 0.3596], ["Al", 0.8177, 0.1007, 0.6473], ["O", 0.0901, 0.605, 0.988], ["Al", 0.5297, 0.775, 0.461], ["Al", 0.3646, 0.635, 0.5111], ["O", 0.0789, 0.3929, 0.8339], ["Al", 0.7769, 0.47, 0.9645], ["O", 0.7179, 0.3617, 0.8701], ["N", 0.5133, 0.7803, 0.1414], ["N", 0.6181, 0.7417, 0.589], ["Al", 0.0364, 0.3244, 0.3289], ["O", 0.2488, 0.0234, 0.3902], ["O", 0.2167, 0.6025, 0.4868], ["Al", 0.7614, 0.9146, 0.4391], ["N", 0.0494, 0.8232, 0.8561], ["Al", 0.896, 0.5021, 0.3155], ["Al", 0.6544, 0.4382, 0.2372], ["O", 0.9247, 0.4238, 0.996], ["O", 0.8888, 0.6, 0.1836], ["Al", 0.7779, 0.6629, 0.8227], ["O", 0.5528, 0.1759, 0.9061], ["O", 0.2896, 0.2153, 0.5441]]}, "structure_after_r2scan": {"lattice_angstrom": [[11.361, -0.106, -0.124], [-0.106, 11.446, 0.101], [-0.124, 0.101, 11.272]], "sites_fractional": [["O", 0.5431, 0.2174, 0.1192], ["O", 0.5277, 0.3452, 0.735], ["N", 0.0413, 0.1827, 0.0124], ["Al", 0.0565, 0.3411, 0.9878], ["N", 0.4895, 0.6211, 0.3991], ["Al", 0.1677, 0.9058, 0.7864], ["N", 0.9129, 0.5984, 0.7793], ["N", 0.8577, 0.9592, 0.9798], ["Al", 0.4887, 0.6478, 0.2336], ["O", 0.7572, 0.0572, 0.3568], ["O", 0.7771, 0.8054, 0.1515], ["N", 0.7211, 0.9861, 0.582], ["O", 0.8138, 0.7562, 0.4449], ["N", 0.0647, 0.1688, 0.34], ["Al", 0.8985, 0.1118, 0.9506], ["O", 0.9923, 0.5969, 0.4058], ["O", 0.4791, 0.3961, 0.973], ["Al", 0.1984, 0.1252, 0.9685], ["O", 0.9237, 0.3692, 0.4247], ["Y", 0.6739, 0.864, 0.9861], ["Al", 0.5432, 0.4692, 0.4432], ["Al", 0.7656, 0.1012, 0.1944], ["O", 0.692, 0.1934, 0.6669], ["Al", 0.0609, 0.1075, 0.7136], ["Al", 0.0467, 0.6632, 0.8443], ["Al", 0.0162, 0.5394, 0.1198], ["Al", 0.0541, 0.1197, 0.1752], ["Y", 0.7135, 0.2552, 0.4288], ["Al", 0.9263, 0.0746, 0.3756], ["O", 0.1339, 0.9848, 0.6566], ["N", 0.148, 0.5996, 0.2097], ["Al", 0.1017, 0.6067, 0.5983], ["Al", 0.1376, 0.7592, 0.211], ["Al", 0.9608, 0.4534, 0.7515], ["O", 0.6762, 0.5749, 0.7392], ["Al", 0.4275, 0.2652, 0.4368], ["O", 0.6566, 0.4279, 0.5546], ["Al", 0.4448, 0.8817, 0.8116], ["Al", 0.6847, 0.3486, 0.7114], ["Al", 0.4434, 0.2876, 0.8641], ["O", 0.4175, 0.4038, 0.5141], ["N", 0.3112, 0.3591, 0.7713], ["O", 0.3099, 0.5799, 0.9198], ["Al", 0.246, 0.6095, 0.0736], ["N", 0.9787, 0.3975, 0.2028], ["Al", 0.2269, 0.2545, 0.683], ["Al", 0.5904, 0.0809, 0.6123], ["N", 0.4063, 0.589, 0.6642], ["Al", 0.31, 0.0626, 0.2518], ["Al", 0.9011, 0.9069, 0.8368], ["Al", 0.4777, 0.0985, 0.035], ["O", 0.1955, 0.974, 0.9286], ["O", 0.5332, 0.1643, 0.4926], ["N", 0.918, 0.0706, 0.7771], ["Y", 0.2059, 0.875, 0.5066], ["Al", 0.2278, 0.4459, 0.8757], ["Al", 0.6425, 0.2763, 0.0006], ["O", 0.7475, 0.4902, 0.3554], ["Al", 0.8466, 0.3249, 0.1288], ["Al", 0.5493, 0.6579, 0.7082], ["N", 0.4937, 0.7312, 0.8408], ["O", 0.6073, 0.8765, 0.3694], ["O", 0.3308, 0.2126, 0.3129], ["O", 0.7866, 0.2463, 0.2545], ["O", 0.9325, 0.935, 0.4448], ["Al", 0.6684, 0.8686, 0.6757], ["N", 0.9184, 0.0396, 0.2075], ["O", 0.1064, 0.8073, 0.3516], ["O", 0.3891, 0.5577, 0.1438], ["Y", 0.3957, 0.3359, 0.1445], ["Al", 0.8957, 0.905, 0.1272], ["Al", 0.3274, 0.6698, 0.7849], ["Y", 0.7675, 0.601, 0.5567], ["O", 0.182, 0.1578, 0.8036], ["N", 0.7296, 0.6285, 0.9748], ["O", 0.7929, 0.1936, 0.0365], ["O", 0.0794, 0.2361, 0.6228], ["Al", 0.2095, 0.1694, 0.4187], ["O", 0.3787, 0.792, 0.4958], ["O", 0.6562, 0.0046, 0.1303], ["Al", 0.3885, 0.8668, 0.0824], ["O", 0.4578, 0.9483, 0.9527], ["Al", 0.9713, 0.7762, 0.4369], ["O", 0.8535, 0.3608, 0.6805], ["O", 0.0362, 0.4666, 0.6135], ["Al", 0.9594, 0.3215, 0.5683], ["O", 0.5313, 0.9635, 0.7083], ["O", 0.2993, 0.8313, 0.7592], ["O", 0.1672, 0.3959, 0.378], ["Al", 0.7569, 0.6559, 0.1345], ["N", 0.7087, 0.4009, 0.0937], ["Al", 0.4161, 0.4279, 0.6683], ["O", 0.204, 0.3949, 0.0281], ["N", 0.425, 0.9979, 0.1747], ["Al", 0.5615, 0.9184, 0.2229], ["N", 0.7649, 0.8239, 0.7975], ["O", 0.0524, 0.7503, 0.5729], ["Al", 0.1251, 0.8527, 0.0011], ["Y", 0.5197, 0.5851, 0.9883], ["O", 0.8845, 0.1728, 0.5237], ["N", 0.2496, 0.7807, 0.083], ["O", 0.1971, 0.0766, 0.142], ["O", 0.1694, 0.6245, 0.7471], ["N", 0.5387, 0.3615, 0.3243], ["O", 0.0303, 0.8325, 0.1207], ["O", 0.3449, 0.1883, 0.9861], ["O", 0.6222, 0.5864, 0.1878], ["Al", 0.1409, 0.5446, 0.3621], ["Al", 0.8173, 0.1004, 0.6474], ["O", 0.0863, 0.6048, 0.9888], ["Al", 0.5315, 0.7738, 0.4587], ["Al", 0.3665, 0.6333, 0.5094], ["O", 0.0784, 0.3965, 0.8394], ["Al", 0.7732, 0.4711, 0.9628], ["O", 0.7136, 0.362, 0.8692], ["N", 0.5138, 0.7811, 0.1401], ["N", 0.6184, 0.7429, 0.5901], ["Al", 0.0407, 0.3238, 0.3307], ["O", 0.2522, 0.0206, 0.3921], ["O", 0.2166, 0.6044, 0.4888], ["Al", 0.7624, 0.9149, 0.4397], ["N", 0.046, 0.8224, 0.8555], ["Al", 0.8974, 0.4992, 0.3202], ["Al", 0.6532, 0.4378, 0.236], ["O", 0.9199, 0.4199, 0.9943], ["O", 0.8886, 0.5984, 0.1863], ["Al", 0.7775, 0.6659, 0.8243], ["O", 0.5515, 0.1763, 0.9063], ["O", 0.2934, 0.2136, 0.5452]]}, "run_times": ["r²SCAN and HSE06 on the channel's crystal in our DFT code (4 atoms): 11 s on 16 vCPUs (Intel Xeon).", "melt and quench of the insulator on the channel with PET-MAD, 10 runs (314 atoms): 881 to 1,999 s each on 16 vCPUs (AMD EPYC, Intel Xeon).", "r²SCAN relaxation of the stack in our DFT code, 10 runs (404 atoms): 421 to 1,087 s each on 16 vCPUs (Intel Xeon).", "melt, quench and vibrations of the glass with PET-MAD, on its energy's gradient, 6 runs (129 atoms): 4,105 to 6,930 s each on 4 vCPUs (AMD EPYC).", "r²SCAN relaxation of the glass in our DFT code, 6 runs (129 atoms): 96 to 263 s each on 16 vCPUs (AMD EPYC, Intel Xeon).", "levels of the glass in our DFT code, once with HSE06 and twice with dielectric-dependent PBE0, 6 runs (129 atoms): 146 to 419 s each on 16 vCPUs (AMD EPYC, Intel Xeon)."]}